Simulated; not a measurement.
{"material": "amorphous Si₈₈Zr₁₂ oxynitride with 78% N", "family": "silicate glasses and oxynitrides", "design": {"base": "Si", "second": "Zr", "second_percent": 12, "third": null, "third_percent": 0, "fourth": null, "fourth_percent": 0, "nitrogen": 78}, "nominal_atomic_percent": {"N": 46.02, "O": 12.98, "Si": 36.08, "Zr": 4.92}, "method": "One cell of this glass, which learned potentials quenched from the melt and DFT then relaxed. One cell's values scatter about the glass's. Springs kept the hot anions from pairing. So fast a quench leaves more disorder than a real glass has, and the composition may really crystallise or unmix. VASP then calculated the cells in r²SCAN+rVV10 at one k-point, without spin. A cell counts as relaxed if no force is over 0.15 eV/Å. A learned potential proposes how the ions follow a strain or a field, and directions in which it slides are pinned. That can leave one cell's modulus a fifth too high. The moduli are Voigt's averages, an upper bound. Neighbours are counted within 1.32 times the cation's usual distance to its three nearest anions, and their means are over the cations. The mean bond length averages each kind of bond's median. The formation energy is from the elements' crystals and molecules, whose runs had their own cutoff and k-meshes, with no correction. The electrons' responses are plain r²SCAN's. The spectrum is of independent electrons on a finer mesh, with the empty bands raised by HSE06's shift. Tauc's line is fitted where α is 30,000 to 200,000 per cm, and no gap is given where it ends well below the cells' lowest transitions. The index is at 633 nm, from ε∞ in a finite field, with that spectrum's dispersion.", "check_against_measurements": {"summary": "Against measurements on dense films and bulk glasses of oxides and oxynitrides, this method's mean error, and its root-mean-square error in a change, were: density 1% low and 5% (45 cases); Young's modulus 18% low and 21% (29 cases); index 1% high and 3% (34 cases); dielectric constant κ 3% low and 37% (76 cases); Tauc gap 13% low and 23% (31 cases, and 1 with no value). Over amorphous materials of all sorts, they were 1% high and 2% for 50 bond lengths, and 1% high and 13% for 53 coordination numbers. No formation energy or thermal conductivity was compared.", "properties": {"density": {"bar": "met", "least_change_taken_as_resolved": "12%"}, "Young's modulus": {"bar": "missed, with an error in a change of 21% (23% among films), against a bar of 11% and 64% for predicting no change", "least_change_taken_as_resolved": "26%"}, "refractive index": {"bar": "missed, with an error in a change of 4.1% among films, against a bar of 3.5% and 19% for predicting no change", "least_change_taken_as_resolved": "7%"}, "dielectric constant κ": {"bar": "missed, with an error in a change of 37% (45% among films), against a bar of 15% and 90% for predicting no change", "least_change_taken_as_resolved": "45%"}, "Tauc gap": {"bar": "missed, with an error in a change of 23%, against a bar of 9% and 39% for predicting no change", "least_change_taken_as_resolved": "26%"}, "mean bond length": {"bar": "missed, with an error in a change of 2.7% among films, against a bar of 2% and 22% for predicting no change", "least_change_taken_as_resolved": "4%"}, "mean coordination number": {"bar": "missed, with an error in a change of 13% (15% among films), against a bar of 10% and 69% for predicting no change", "least_change_taken_as_resolved": "17%"}}}, "atoms_in_the_cell": {"N": 46, "O": 13, "Si": 36, "Zr": 5}, "density_g_per_cm3": 3.352, "youngs_modulus_gpa": 214.466, "mean_coordination": 4.341, "mean_bond_length_angstrom": 1.816, "formation_energy_ev_per_atom": -1.536, "static_dielectric_constant": 9.887, "refractive_index": 2.053, "bulk_modulus_gpa": 159.846, "shear_modulus_gpa": 84.013, "electronic_dielectric_constant": 4.069, "hse06_gap_between_levels_at_gamma_ev": 4.09, "failures": [], "structure_from_the_learned_potential": {"cubic_cell_side_angstrom": 10.5, "positions_angstrom": {"N": [[3.528, 9.852, 6.334], [10.231, 1.878, 8.794], [6.413, 0.911, 1.988], [2.627, 1.052, 8.556], [7.369, 10.028, 4.234], [7.454, 2.118, 7.957], [1.432, 7.486, 8.912], [6.5, 7.897, 9.601], [9.359, 7.69, 3.747], [2.251, 8.004, 0.947], [0.158, 6.077, 1.794], [7.838, 5.876, 0.426], [9.596, 3.663, 0.735], [7.908, 6.029, 8.028], [5.766, 5.088, 8.995], [3.547, 2.142, 5.236], [6.927, 3.388, 1.718], [1.01, 2.776, 5.806], [9.254, 2.332, 3.41], [9.971, 5.284, 4.856], [1.45, 2.14, 0.258], [5.784, 5.886, 2.657], [8.433, 5.059, 2.859], [4.315, 7.066, 4.699], [5.654, 8.305, 6.761], [10.191, 6.997, 7.125], [8.3, 8.842, 6.539], [5.445, 0.035, 8.329], [7.594, 10.394, 9.945], [4.349, 3.702, 3.452], [2.429, 4.756, 4.958], [6.852, 5.269, 5.35], [6.486, 2.224, 4.625], [0.275, 9.828, 7.763], [9.265, 8.033, 9.561], [4.901, 3.833, 6.485], [1.759, 2.529, 2.999], [9.079, 3.642, 6.606], [6.942, 7.677, 4.405], [1.596, 7.344, 3.728], [3.903, 2.072, 0.851], [2.584, 7.147, 6.407], [3.322, 3.678, 9.013], [3.832, 8.768, 8.885], [0.802, 9.959, 10.167], [7.949, 9.074, 1.575]], "O": [[2.493, 0.124, 1.724], [10.474, 9.65, 5.008], [2.93, 5.664, 2.223], [0.384, 9.395, 2.407], [2.041, 0.164, 4.292], [1.192, 4.965, 7.262], [4.778, 0.137, 4.038], [10.151, 5.53, 9.551], [9.389, 0.957, 6.301], [4.71, 4.486, 0.791], [9.014, 1.392, 0.998], [3.564, 6.272, 9.888], [6.055, 2.086, 10.055]], "Si": [[5.052, 3.043, 4.971], [0.252, 8.727, 9.094], [9.395, 6.598, 8.572], [6.924, 6.209, 9.439], [0.153, 4.243, 6.052], [6.664, 1.027, 8.984], [0.36, 8.563, 3.816], [10.287, 2.355, 10.444], [7.866, 8.716, 10.287], [5.54, 8.782, 8.478], [3.733, 10.318, 8.002], [5.868, 6.361, 4.336], [1.317, 6.676, 7.411], [9.669, 9.821, 6.469], [9.762, 6.004, 3.301], [4.392, 4.963, 2.313], [2.846, 7.693, 9.815], [7.902, 8.624, 3.266], [7.104, 5.122, 1.824], [3.456, 0.424, 4.971], [7.723, 0.243, 1.112], [2.413, 1.745, 1.672], [6.287, 0.76, 3.73], [9.055, 2.134, 7.465], [4.016, 8.134, 6.113], [9.588, 5.357, 0.565], [5.662, 2.264, 1.113], [2.746, 3.34, 4.07], [2.689, 6.42, 4.822], [2.966, 2.277, 9.855], [1.746, 6.768, 2.05], [0.915, 0.571, 8.8], [6.891, 8.956, 5.622], [4.295, 4.847, 9.739], [1.479, 9.524, 1.182], [8.637, 2.87, 1.922]], "Zr": [[2.88, 3.53, 6.882], [8.472, 6.687, 5.904], [0.428, 1.451, 4.399], [6.727, 4.153, 7.373], [8.155, 3.672, 4.553]]}}, "structure_relaxed_by_dft": {"cubic_cell_side_angstrom": 10.474, "positions_angstrom": {"N": [[3.522, 9.817, 6.309], [10.231, 1.891, 8.771], [6.408, 0.907, 1.966], [2.648, 1.091, 8.508], [7.357, 10.013, 4.216], [7.48, 2.158, 7.919], [1.439, 7.472, 8.901], [6.494, 7.892, 9.568], [9.299, 7.654, 3.702], [2.246, 7.995, 0.952], [0.149, 6.073, 1.762], [7.826, 5.864, 0.422], [9.599, 3.658, 0.728], [7.885, 6.015, 8.001], [5.75, 5.083, 8.988], [3.545, 2.109, 5.263], [6.898, 3.371, 1.644], [1.068, 2.716, 5.761], [9.215, 2.315, 3.421], [9.929, 5.298, 4.809], [1.457, 2.107, 0.277], [5.769, 5.846, 2.662], [8.427, 4.938, 2.804], [4.285, 6.988, 4.702], [5.638, 8.252, 6.734], [10.185, 6.967, 7.097], [8.268, 8.821, 6.532], [5.471, 0.04, 8.252], [7.606, 10.395, 9.9], [4.235, 3.767, 3.545], [2.187, 4.755, 4.97], [6.83, 5.25, 5.352], [6.448, 2.245, 4.599], [0.281, 9.81, 7.742], [9.251, 8.014, 9.527], [4.851, 3.829, 6.503], [1.724, 2.496, 3.011], [9.192, 3.657, 6.548], [6.892, 7.665, 4.378], [1.575, 7.339, 3.71], [3.903, 2.072, 0.89], [2.56, 7.145, 6.389], [3.307, 3.674, 9.047], [3.831, 8.783, 8.879], [0.831, 9.941, 10.136], [7.926, 9.06, 1.55]], "O": [[2.511, 0.112, 1.737], [10.422, 9.6, 4.996], [2.9, 5.655, 2.214], [0.356, 9.386, 2.392], [2.022, 0.129, 4.281], [1.254, 4.939, 7.289], [4.764, 0.141, 4.012], [10.134, 5.494, 9.5], [9.372, 0.965, 6.284], [4.69, 4.474, 0.818], [9.02, 1.401, 1.01], [3.582, 6.285, 9.872], [5.988, 2.067, 9.971]], "Si": [[5.008, 3.043, 4.966], [0.262, 8.709, 9.072], [9.381, 6.57, 8.534], [6.912, 6.206, 9.415], [0.345, 4.292, 5.908], [6.679, 1.038, 8.921], [0.328, 8.532, 3.792], [10.269, 2.335, 10.435], [7.859, 8.712, 10.245], [5.538, 8.762, 8.445], [3.747, 10.309, 7.963], [5.852, 6.323, 4.334], [1.329, 6.647, 7.418], [9.632, 9.799, 6.463], [9.71, 5.974, 3.251], [4.354, 4.947, 2.341], [2.849, 7.698, 9.8], [7.857, 8.612, 3.24], [7.064, 5.092, 1.799], [3.44, 0.406, 4.951], [7.73, 0.265, 1.098], [2.413, 1.733, 1.703], [6.275, 0.769, 3.71], [9.093, 2.182, 7.432], [3.999, 8.096, 6.093], [9.569, 5.342, 0.539], [5.661, 2.241, 1.075], [2.631, 3.303, 4.152], [2.637, 6.403, 4.808], [2.97, 2.266, 9.875], [1.728, 6.76, 2.039], [0.928, 0.582, 8.775], [6.865, 8.929, 5.603], [4.287, 4.85, 9.749], [1.478, 9.511, 1.187], [8.618, 2.942, 1.946]], "Zr": [[2.881, 3.416, 6.973], [8.464, 6.661, 5.881], [0.389, 1.392, 4.393], [6.686, 4.155, 7.37], [8.176, 3.643, 4.616]]}}, "run_times": ["melt and quench on the learned potential PET-MAD-S 1.6 (with VASP's single points, to correct its pressure), 6 runs (100 atoms): 6,387 to 6,764 s each on 4 vCPUs (Intel Xeon).", "r²SCAN+rVV10 relaxation in VASP, 6 runs (100 atoms): 273 to 1,054 s each on 16 vCPUs (AMD EPYC, Intel Xeon).", "r²SCAN response to a field in VASP, 4 runs (100 atoms): 711 to 1,446 s each on 16 vCPUs (AMD EPYC, Intel Xeon).", "r²SCAN+rVV10 force constants in VASP, 4 runs (100 atoms): 343 to 691 s each on 16 vCPUs (AMD EPYC).", "r²SCAN+rVV10 elastic constants in VASP, 6 runs (100 atoms): 478 to 854 s each on 16 vCPUs (AMD EPYC, Intel Xeon).", "HSE06 levels in VASP, 4 runs (100 atoms): 100 to 153 s each on 16 vCPUs (AMD EPYC, Intel Xeon).", "r²SCAN optical spectrum in VASP, 4 runs (100 atoms): 325 to 552 s each on 16 vCPUs (AMD EPYC, Intel Xeon)."]}